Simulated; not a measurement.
{"formula": "NaBiRhO4", "space_group": "Imma", "property": "relaxed structure and formation energy", "method": {"name": "r²SCAN", "program": "dft", "known_error": "On oxides and halides in our tests, it missed measured formation enthalpies by 0.07 eV per atom and volumes by 1% on average. Its competing phases and elements may have used any of our builds. Put on one zero, their energies agreed within 0.13 meV per atom in nine of ten, but about one magnetic run in fifty ended in another state."}, "notes": ["A learned potential took the relaxation's first steps, and DFT finished it. No distortion of lower symmetry was looked for, except any that an order of spins or orbitals brings, so the crystal may be unstable against one.", "The values with spin–orbit coupling rest on a further run, with no atom moved. All the others leave it out. In our tests on four compounds of Pb, formation energies lay 0.12 eV per atom below measured enthalpies on average without the coupling, and 0.03 below with it.", "The hull is built from a list of measured and predicted phases of these elements, in the same method. Most of those were relaxed by a learned potential and then loosely by DFT, which in a few left the potential's cell as it was.", "In our tests the cohesive energies of 22 transition metals missed by 0.4 eV per atom on average, and a compound carries its elements' errors in proportion.", "Without spin–orbit coupling, which lowers free atoms of Tl, Pb, Bi and Po, the cohesive energy is too high.", "The states at the Fermi level are averaged over about 0.1 eV.", "A label such as O1 counts that element's sites, in the structure's order.", "The formation energy is relative to bcc Na, rhombohedral Bi, fcc Rh and O₂ molecules.", "Our list of phases has no other structure of this formula, so none was compared."], "values": {"formation_energy_eV_per_atom": -1.188, "energy_above_hull_meV_per_atom": 97, "cohesive_energy_eV_per_atom": 4.07, "band_gap_eV": 0.0, "states_at_fermi_level_per_eV_per_atom": 0.27, "unenhanced_sommerfeld_coefficient_mJ_per_K2_per_mol_of_atoms": 0.64, "density_g_per_cm3": 6.65, "volume_Å3_per_atom": 14.24, "magnetic_order": "none", "formation_energy_with_spin_orbit_eV_per_atom": -1.124, "band_gap_with_spin_orbit_eV": 0.0, "states_at_fermi_level_with_spin_orbit_per_eV_per_atom": 0.27, "dimensions_of_bonding": 3, "is_polar": false, "nearest_neighbours_Å": {"Rh–O": 2.03, "Na–O": 2.2, "Bi–O": 2.28}, "neighbours": {"Na": "4 O (2 at 2.20 and 2 at 2.42 Å) [NaO₄, with angles of 99, 108 and 124°]", "Bi": "6 O (4 at 2.28 and 2 at 2.31 Å) [BiO₆ octahedron, angles 76 to 104°]", "Rh": "6 O (2 at 2.03 and 4 at 2.06 Å) [RhO₆ octahedron, angles 81 to 99°]", "O1": "2 Rh at 2.06 Å (99° apart), 1 Bi at 2.31 Å and 1 Na at 2.42 Å", "O2": "1 Rh at 2.03 Å, 1 Na at 2.20 Å and 2 Bi at 2.28 Å"}, "shortest_distances_of_other_pairs_Å": {"Rh–Rh": 3.14, "Bi–Rh": 3.27, "Bi–Bi": 3.47, "Na–Bi": 3.77, "Na–Rh": 3.8, "Na–Na": 3.85}, "lowest_mixture_of_other_formulas": [{"formula": "NaRh2O4", "space_group": "Pnma", "share_of_atoms": 0.333, "formation_energy_eV_per_atom": -1.208, "structure_is_from": "the Materials Project"}, {"formula": "Na2BiO3", "space_group": "C2", "share_of_atoms": 0.286, "formation_energy_eV_per_atom": -1.52, "structure_is_from": "our own calculations"}, {"formula": "Bi2Rh2O7", "space_group": "Fd-3m", "share_of_atoms": 0.262, "formation_energy_eV_per_atom": -1.126, "structure_is_from": "the Materials Project"}, {"formula": "Bi2O3", "space_group": "P2_1/c", "share_of_atoms": 0.119, "formation_energy_eV_per_atom": -1.284, "structure_is_from": "the Materials Project"}], "energy_above_that_mixture_meV_per_atom": 97}, "structure": {"cell": {"a": 6.281, "b": 6.94, "c": 9.145}, "sites": [["Na", "4e", 0, 0.25, 0.6279], ["Bi", "4a", 0, 0, 0], ["Rh", "4c", 0.25, 0.25, 0.25], ["O", "8h", 0, 0.0577, 0.2483], ["O", "8i", 0.2324, 0.25, 0.0281]], "relaxed_in": "r²SCAN", "before_relaxation": {"source": "a calculated one from the Alexandria database", "space_group": "Imma", "cell": {"a": 6.412, "b": 6.965, "c": 9.311}, "sites": [["Na", "4e", 0, 0.25, 0.6248], ["Bi", "4a", 0, 0, 0], ["Rh", "4c", 0.25, 0.25, 0.25], ["O", "8h", 0, 0.0579, 0.2475], ["O", "8i", 0.2344, 0.25, 0.0293]]}}, "notes_on_the_results": {"notes": ["Through its 4 O, Na shares corners with 6 Bi and 6 Rh. Through its 6 O, Bi shares edges with 2 Bi and 4 Rh, and corners with 6 Na. Through its 6 O, Rh shares edges with 4 Bi and 2 Rh, and corners with 6 Na.", "No lower state came from starting with parallel or opposed spins.", "It has no gap, as the valence and conduction bands overlap, by at least 0.33 eV.", "With spin–orbit coupling it has no gap, as the valence and conduction bands overlap by at least 0.28 eV. Without it there is none, as they overlap by at least 0.33 eV. The two overlaps come from different k-points, so a change in them needn't all be the coupling's."]}, "run_times": {"relaxation_and_ground_state": ["The learned potential PET-MAD, first guess at the structure, which DFT may not use (14 atoms): 10 s on 4 vCPUs (AMD EPYC).", "r²SCAN single point, 6 runs (14 atoms): from 13 s (48 k-points, spin-polarised) to 24 s (108 k-points, spin-polarised, light settings) on 4 vCPUs (Intel Xeon), summing to 97 s.", "r²SCAN single point, 6 runs: from 10 s (28 atoms, 54 k-points, spin-polarised, light settings) to 32 s (28 atoms, 64 k-points, spin-polarised, light settings) on 16 vCPUs (Intel Xeon), summing to 1.8 min.", "r²SCAN relaxation (14 atoms, 192 k-points, 6 steps): 12 s on 16 vCPUs (Intel Xeon).", "r²SCAN single point with band energies, 2 runs (14 atoms, 288 k-points): 19 s (bands at 188 k-points) and 28 s (bands at 621 k-points) on 16 vCPUs (Intel Xeon).", "r²SCAN single point with band energies (14 atoms, 288 k-points, bands at 8 k-points): 19 s on 4 vCPUs (Intel Xeon).", "r²SCAN single point with density of states (14 atoms, 5×5×5 k-mesh, 10×10×10 k-mesh for the density of states): 10 s on 16 vCPUs (Intel Xeon).", "r²SCAN+SOC single point with density of states (14 atoms, 5×5×5 k-mesh, 10×10×10 k-mesh for the density of states): 46 s on 16 vCPUs (Intel Xeon).", "r²SCAN+SOC single point with band energies (14 atoms, 5×5×5 k-mesh, bands at 11 k-points): 21 s on 16 vCPUs (Intel Xeon).", "Together these used 73 vCPU-minutes."]}}